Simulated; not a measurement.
{"formula": "Y5Fe2Ag2", "space_group": "Cmce", "property": "Bader charges", "method": {"name": "r²SCAN, with Bader's analysis of the density", "program": "our DFT code", "known_error": "In our tests on over 100 crystals, our DFT code's and VASP's mean charges of an element differed by 0.01 e in the median, and by about 0.3 e at most, in perchlorates, where our DFT code's match a calculation with all the electrons."}, "notes": ["Sites are numbered by element in the order of the structure's list, and are given only where an element's atoms differ by 0.05 e or more.", "A Bader charge is not an oxidation state: in a salt it's usually smaller, and in an alloy it also counts how the atoms share the space.", "Our own script averages the atoms' charges, and gives any maximum of the density on a bond between two like atoms of a non-metal or metalloid to those atoms.", "Electrons between the atoms, as in an electride, count as an atom's unless the density has a maximum there.", "The remaining notes are on the crystal's structure and ground state.", "r²SCAN puts the magnetic metals Cr, Fe and Co too low in energy beside many of their compounds, so one that has been made can seem unstable, most of all where that element is among its competing phases.", "r²SCAN can give a metal moments that are too large, or that the real one lacks, and can choose the wrong order."], "values": {"mean_charges_e": {"Y": 1.41, "Fe": -1.86, "Ag": -1.67}, "charges_of_unlike_sites_e": {"Y1": 1.2, "Y2": 1.46}, "mean_basin_volumes_Å3": {"Y": 18.4, "Fe": 29.1, "Ag": 34.4}}, "structure": {"cell": {"a": 16.328, "b": 7.25, "c": 7.404}, "sites": [["Y", "4a", 0, 0, 0], ["Y", "16g", 0.1325, 0.1828, 0.317], ["Fe", "8f", 0, 0.1044, 0.6097], ["Ag", "8d", 0.2194, 0, 0]], "relaxed_in": "r²SCAN", "starting_structure": "a calculated one from the Alexandria database"}, "ground_state": {"method": "r²SCAN", "program": "our DFT code", "energy_above_hull_meV_per_atom": 109, "magnetic_order": "antiferromagnetic"}, "run_times": {"this_property": ["Our DFT code, r²SCAN single point with Bader charges (36 atoms, 100 k-points, spin-polarised): 3.4 min on 16 vCPUs (Intel Xeon)."]}}